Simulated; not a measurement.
{"formula": "KAgSn2I6", "space_group": "R3", "property": "Bader charges", "method": {"name": "r²SCAN+rVV10, with Bader's analysis of the density", "program": "our DFT code", "known_error": "In our tests on over 100 crystals, our DFT code's and VASP's mean charges of an element differed by 0.01 e in the median, and by about 0.3 e at most, in perchlorates, where our DFT code's match a calculation with all the electrons."}, "notes": ["A Bader charge is not an oxidation state: in a salt it's usually smaller, and in an alloy it also counts how the atoms share the space.", "Our own script averages the atoms' charges, and gives any maximum of the density on a bond between two like atoms of a non-metal or metalloid to those atoms.", "The values leave out spin–orbit coupling.", "The remaining notes are on the crystal's structure and ground state.", "r²SCAN+rVV10 puts Cu's and Ag's filled d levels too high, so such a compound's gap is typically 1 to 2 eV too narrow, and can close.", "With spin–orbit coupling a gap in r²SCAN+rVV10 is usually too narrow, so it needn't be nearer the real one than the gap without."], "structure": {"cell": {"a": 7.904, "c": 22.158}, "sites": [["K", "3a", 0, 0, 0], ["Ag", "3a", 0, 0, 0.4917], ["Sn", "3a", 0, 0, 0.306], ["Sn", "3a", 0, 0, 0.8157], ["I", "9b", 0.0162, 0.3385, 0.2341], ["I", "9b", 0.0097, 0.6307, 0.0748]], "relaxed_in": "r²SCAN+rVV10", "starting_structure": "a calculated one from the Alexandria database"}, "values": {"mean_charges_e": {"K": 0.82, "Ag": 0.42, "Sn": 0.97, "I": -0.53}, "mean_basin_volumes_Å3": {"K": 22.2, "Ag": 21.3, "Sn": 25.8, "I": 49.9}}, "ground_state": {"method": "r²SCAN+rVV10", "program": "our DFT code", "energy_above_hull_meV_per_atom": 47, "magnetic_order": "none"}, "run_times": {"this_property": ["Our DFT code, r²SCAN+rVV10 single point with Bader charges (10 atoms, 100 k-points): 48 s on 4 vCPUs (Intel Xeon)."]}}